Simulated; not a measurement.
{"formula": "NdPS4", "space_group": "I4_1/acd", "property": "Bader charges", "method": {"name": "r²SCAN, with Bader's analysis of the density", "program": "our DFT code", "known_error": "In our tests on ten compounds of lanthanides with 4f in the core, our DFT code's charge on the lanthanide was 0.03 to 0.08 e higher than VASP's, and no other element's differed by more."}, "notes": ["A Bader charge is not an oxidation state: in a salt it's usually smaller, and in an alloy it also counts how the atoms share the space.", "Our own script averages the atoms' charges, and gives any maximum of the density on a bond between two like atoms of a non-metal or metalloid to those atoms.", "The remaining notes are on the crystal's structure and ground state.", "Nd is calculated as trivalent, with its 4f electrons held in the core, so their moment and levels are left out. Its PAW file is pslibrary's, regenerated with an added f projector that was set by agreement with VASP.", "The gap in r²SCAN is usually too narrow, but the 4f levels that are left out, above all Pr's and Tb's, can really lie inside a wide gap, and make the real one narrower still."], "caution": "The crystal's structure or ground state is in some doubt; see the notes after the results.", "values": {"mean_charges_e": {"Nd": 2.01, "P": 1.64, "S": -0.91}, "mean_basin_volumes_Å3": {"Nd": 19.3, "P": 10.0, "S": 29.1}}, "structure": {"origin_choice": 2, "cell": {"a": 10.957, "c": 19.442}, "sites": [["Nd", "8a", 0, 0.25, 0.375], ["Nd", "8b", 0, 0.25, 0.125], ["P", "16e", 0.0375, 0, 0.25], ["S", "32g", 0.0669, 0.002, 0.8368], ["S", "32g", 0.0925, 0.1131, 0.0019]], "relaxed_in": "r²SCAN", "starting_structure": "a measured one from the Crystallography Open Database"}, "ground_state": {"method": "r²SCAN", "program": "our DFT code", "energy_above_hull_meV_per_atom": 0, "magnetic_order_without_4f_moments": "none"}, "notes_on_the_results": {"notes": ["The remaining notes are on the crystal's structure and ground state.", "Learned potentials relaxed some other structures of this formula and put them higher, and DFT didn't calculate them, so one may still be lower."]}, "run_times": {"this_property": ["Our DFT code, r²SCAN single point with Bader charges (48 atoms, 32 k-points): 32 s on 16 vCPUs (AMD EPYC)."]}}